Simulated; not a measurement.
{"formula": "Ru2HfAl", "space_group": "P4/mmm", "property": "orbital make-up of the electronic states", "method": {"name": "r²SCAN, with Löwdin's projections of the states", "program": "our DFT code", "known_error": "In our tests on 61 crystals, our DFT code and VASP agreed within 0.05 eV on a centre and 1 point on a share nine times in ten, but another choice of orbitals often changes a share by 10 to 60% of itself, and typically moves a centre by 0.1 eV, or by 0.3 for an early metal's d and 0.7 for a metal's p."}, "notes": ["Our DFT code projects the states on free atoms' orbitals, made orthogonal by Löwdin's method, and our own script averages over energy, so counts and shares are approximate.", "A shell's centre is the mean energy of the middle 80% of its filled states, over all its element's atoms, and its marks are the means around their 10% and 90% points. Its count includes its share of the bonds, so a formally empty shell has one too.", "Energies are from the Fermi level, and states are counted down to −12 eV, or −17 for Hf 5d and Al 3p. A shell may have gaps between its marks, so its centre is a mean and needn't be a level. Weight in a distant band can pull a mark far out, and the centre too.", "Densities of states are of both spins, and are converged to about 5%, except beside narrow peaks and in dips. Those at the Fermi level are averaged over about 0.1 eV, so beside a steep edge they take in its tail.", "The rest of the states lies in shells that aren't named, such as most elements' outer s, or in no orbital, as between the atoms. Most metals' empty p shells aren't projected on, so their neighbours' counts and shares take in part of that weight.", "These states are calculated without spin–orbit coupling, which would split Hf 5d."], "structure": {"cell": {"a": 3.14, "c": 6.133}, "sites": [["Ru", "2g", 0, 0, 0.2648], ["Hf", "1c", 0.5, 0.5, 0], ["Al", "1d", 0.5, 0.5, 0.5]], "relaxed_in": "r²SCAN", "starting_structure": "a calculated one from the Open Quantum Materials Database"}, "values": {"filled_shells": {"Ru 4d": {"electrons_per_atom": 7.5, "centre_eV": -2.08, "lower_mark_eV": -4.2, "upper_mark_eV": -0.5}, "Hf 5d": {"electrons_per_atom": 2.8, "centre_eV": -2.58, "lower_mark_eV": -4.4, "upper_mark_eV": -0.8}, "Al 3p": {"electrons_per_atom": 2.1, "centre_eV": -3.33, "lower_mark_eV": -6.2, "upper_mark_eV": -0.8}}, "states_at_the_fermi_level_per_eV_per_atom": 0.47, "mean_states_per_eV_per_atom_in_ranges_from_the_fermi_level": {"−1.5 to 0 eV": 1.16, "−0.3 to 0 eV": 0.67, "0 to 0.3 eV": 0.38, "0 to 1.5 eV": 0.17}, "shares_at_the_fermi_level_percent": {"Ru 4d": 56, "Al 3p": 15, "Hf 5d": 15, "the rest": 14}, "states_at_the_fermi_level_per_eV_per_atom_of_its_element": {"Ru 4d": 0.53, "Hf 5d": 0.28, "Al 3p": 0.29}}, "ground_state": {"method": "r²SCAN", "program": "our DFT code", "energy_above_hull_meV_per_atom": 13, "magnetic_order": "none"}, "notes_on_the_results": {"notes": ["Within 1.5 eV of the Fermi level the density of states, per eV and atom and averaged over about 0.1 eV, is highest (1.59) at −0.80 eV. Within 1.5 eV of the Fermi level it is lowest (0.077) at +1.10 eV."]}, "run_times": {"this_property": ["Our DFT code, r²SCAN single point with density of states (4 atoms, 726 k-points, 4,851-point k-mesh for the density of states): 23 s on 4 vCPUs (Intel Xeon)."]}}